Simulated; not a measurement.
{"formula": "Zr2Se", "space_group": "P4/nmm", "property": "plasma frequency and Fermi velocity", "method": {"name": "r²SCAN", "program": "The DFT code and BoltzTraP2 26.3.1", "known_error": "In our tests on 28 metals, its plasma frequencies missed the measured ones by 13% in the median and were mostly too high, most of all in the magnets Fe and FeSn, at 1.7 and 2.6 times the measured."}, "notes": ["BoltzTraP2 interpolated the bands from 164 irreducible k-points. The sums over the Fermi surface are at 300 K, without spin–orbit coupling. The plasma frequency is Drude's, unscreened. All electrons are taken to have one mean free path λ, which isn't calculated. Correlations that make electrons heavier are left out.", "These are the figures of the magnetic order that is given, and can change much with that order.", "The remaining notes are on the crystal's structure and ground state.", "r²SCAN can give a metal moments that are too large, or that the real one lacks, and can choose the wrong order."], "caution": "The crystal's structure or ground state is in some doubt; see the notes after the results.", "structure": {"origin_choice": 2, "cell": {"a": 3.73, "c": 9.319}, "sites": [["Zr", "2c", 0.25, 0.25, 0.0753], ["Zr", "2c", 0.25, 0.25, 0.714], ["Se", "2c", 0.25, 0.25, 0.3774]], "relaxed_in": "r²SCAN", "starting_structure": "a calculated one from the Alexandria database"}, "values": {"plasma_frequency_eV": 3.19, "rms_fermi_velocity_1e5_m_per_s": 4.21, "resistivity_times_mean_free_path_1e-16_ohm_m2": 22.0, "lowest_plasma_frequency_eV": 1.77, "highest_plasma_frequency_eV": 3.7, "resistivity_times_mean_free_path_along_best_axis_1e-16_ohm_m2": 16.5, "resistivity_times_mean_free_path_along_worst_axis_1e-16_ohm_m2": 66.6, "spin_polarisation_of_current_percent": 38}, "ground_state": {"method": "r²SCAN", "program": "dft", "energy_above_hull_meV_per_atom": 72, "magnetic_order": "ferromagnetic", "kind_of_order_is_decided_in_this_method": false}, "notes_on_the_results": {"notes": ["The plasma frequency is 3.70 eV in the ab plane and 1.77 along c, with a root mean square of 3.19.", "The resistivity times λ is 16.5 × 10⁻¹⁶ Ω m² in the ab plane and 66.6 along c, with a harmonic mean of 22.0.", "The mean plasma frequency is 2.65 eV for the majority spin and 1.77 eV for the minority spin, which add in squares. In these sums the two spins have 0.33 and 0.15 states per eV and atom, with root-mean-square velocities of 4.21 and 4.21 × 10⁵ m/s. With one relaxation time, the current's spin polarisation is 38%, in favour of the majority spin.", "The remaining notes are on the crystal's structure and ground state.", "The crystal lies 72 meV per atom above another structure of this formula, a measured one (COD 2107069) in space group Pnnm.", "The magnetic order is undecided, since the lowest states are too close to rank with confidence."]}, "run_times": {"this_property": ["r²SCAN single point with band energies, 3 runs (6 atoms, 784 k-points, spin-polarised): from 6 s (bands at 72 k-points) to 11 s (bands at 320 k-points) on 16 vCPUs (AMD EPYC), summing to 24 s.", "BoltzTraP2, band interpolation and Boltzmann transport, 2 runs (6 atoms, 8 bands): 3 s (72 irreducible k-points) and 4 s (164 irreducible k-points) on 4 vCPUs (Intel Xeon).", "Together these used 6.9 vCPU-minutes."]}}